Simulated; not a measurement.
{"formula": "BiB3O6", "space_group": "Pca2_1", "property": "Seebeck coefficient against doping and temperature", "of": {"carriers": "electrons"}, "method": {"name": "Boltzmann equation at a constant relaxation time, on HSE06's bands with spin–orbit coupling, as our own script fitted them to its levels and r²SCAN's", "program": "The DFT code and BoltzTraP2 26.3.1", "known_error": "In our only tests with gaps over 1 eV in r²SCAN, on three oxides and TiCoSb, whose gaps reach 2.2 eV, it fell short of all 14 measured coefficients, typically by a third. Our checks add no k-points between the lines that a note describes, so a value can occasionally be off by several times what they show, above all where many bands cross near an edge, as in a supercell."}, "notes": ["Each mass is that of one parabolic band with as many electrons and the same conductivity or Seebeck coefficient.", "While one sign of carrier conducts, the coefficient depends on how the relaxation time changes with energy, and not on its length. The second set of values has scattering in proportion to the density of states, which in doped crystals missed measurements by more, nearly always falling short, and sometimes had the wrong sign.", "The highest power factor is sought among the dopings of 10¹⁷ to 10²¹ per cm³ that give the coefficient the carriers' own sign, and leave the Fermi level within 0.5 eV of the gap.", "Doping only moves the Fermi level in the static crystal's bands, which is crude at 10²¹ per cm³. Phonon drag and polarons are left out, and whether the crystal can be so doped or so heated isn't calculated.", "The remaining notes are on the crystal's structure and ground state.", "With spin–orbit coupling a gap in r²SCAN is usually too narrow, so it needn't be nearer the real one than the gap without."], "caution": "Some of these results are doubtful; see the notes after them.", "structure": {"cell": {"a": 18.464, "b": 4.461, "c": 4.288}, "sites": [["Bi", "4a", 0.1622, 0.1548, 0], ["B", "4a", 0.0016, 0.8245, 0.0808], ["B", "4a", 0.0723, 0.6717, 0.5529], ["B", "4a", 0.2128, 0.634, 0.5298], ["O", "4a", 0.0181, 0.8722, 0.7263], ["O", "4a", 0.0602, 0.3617, 0.628], ["O", "4a", 0.0679, 0.7365, 0.2231], ["O", "4a", 0.1458, 0.7572, 0.6621], ["O", "4a", 0.2116, 0.3093, 0.5374], ["O", "4a", 0.2244, 0.7466, 0.2114]], "relaxed_in": "r²SCAN", "starting_structure": "a calculated one from the Materials Project"}, "values": {"net_doping_per_cm3": [1e+18, 1e+19, 1e+20, 1e+21], "seebeck_coefficient_microvolt_per_K": {"300 K": [-603, -405, -208, -52], "600 K": [-675, -476, -280, -105], "900 K": [-722, -524, -327, -143]}, "seebeck_coefficient_with_scattering_by_density_of_states_microvolt_per_K": {"300 K": [-585, -387, -188, -10], "600 K": [-641, -443, -245, -62], "900 K": [-684, -486, -288, -104]}, "seebeck_coefficient_by_axis_microvolt_per_K": {"a": {"300 K": [null, null, null, null], "600 K": [null, null, null, null], "900 K": [null, null, null, null]}, "b": {"300 K": [-589, -390, -192, -31], "600 K": [-647, -449, -251, -68], "900 K": [-692, -494, -297, -115]}, "c": {"300 K": [-608, -410, -214, -56], "600 K": [-683, -484, -288, -112], "900 K": [-729, -531, -334, -148]}}, "conductivity_over_relaxation_time_1e18_per_ohm_m_s": {"300 K": [0.014, 0.14, 1.3, 9.5], "600 K": [0.011, 0.11, 1.1, 8.4], "900 K": [0.009, 0.09, 0.88, 7.4]}, "conductivity_over_relaxation_time_by_axis_1e18_per_ohm_m_s": {"a": {"300 K": [null, null, null, null], "600 K": [null, null, null, null], "900 K": [null, null, null, null]}, "b": {"300 K": [0.012, 0.12, 1.1, 5.7], "600 K": [0.008, 0.079, 0.75, 4.6], "900 K": [0.0056, 0.056, 0.54, 3.8]}, "c": {"300 K": [0.03, 0.3, 2.9, 22], "600 K": [0.025, 0.25, 2.5, 20], "900 K": [0.021, 0.21, 2.1, 18]}}, "fermi_level_above_the_conduction_band_bottom_eV": {"300 K": [-0.13, -0.07, 0.0, 0.13], "600 K": [-0.31, -0.19, -0.06, 0.11], "900 K": [-0.5, -0.32, -0.14, 0.08]}, "conductivity_mass_in_electron_masses": {"300 K": [2.0, 2.0, 2.1, 3.0], "600 K": [2.5, 2.6, 2.6, 3.4], "900 K": [3.1, 3.1, 3.2, 3.8]}, "seebeck_mass_in_electron_masses": {"300 K": [2.3, 2.3, 2.2, 1.7], "600 K": [2.0, 2.0, 2.0, 1.9], "900 K": [2.0, 2.0, 2.0, 1.9]}, "highest_power_factor_over_relaxation_time_1e10_W_per_m_K2_s": {"300 K": 6.0, "600 K": 11, "900 K": 16}, "doping_at_that_power_factor_per_cm3": {"300 K": 2e+20, "600 K": 4e+20, "900 K": 7e+20}, "seebeck_coefficient_at_that_power_factor_microvolt_per_K": {"300 K": -173, "600 K": -174, "900 K": -174}, "gap_of_these_bands_eV": 4.29}, "ground_state": {"method": "r²SCAN", "program": "dft", "energy_above_hull_meV_per_atom": 0, "magnetic_order": "none"}, "notes_on_the_results": {"notes": ["The bands are r²SCAN's, corrected by a fit to HSE06's own levels at 38 k-points. Near the edges the fit misses a point that is left out of it by about 3 meV, on average.", "The bands have a gap of 4.29 eV, against a gap of 3.46 eV in r²SCAN with spin–orbit coupling.", "The sums count the calculated bands' states within 1.2 eV of the band edges, with BoltzTraP2's limit on the Fermi function's argument (fd._FD_XMAX) set to 60. For the second set, our script finds the mean squared velocity at each energy in bins of 0.005 meV, on up to eight randomly shifted k-meshes.", "BoltzTraP2 interpolated the bands from 1,215 k-points that symmetry leaves distinct, and misses further points near the edges by about 1 meV. The crystal's lattice planes lie up to 18.5 Å apart, so each k-point near a band edge was put on a line of 16 across the zone, at right angles to those planes. As a check, the sums were repeated with lines of half as many, and with a Fourier series that is smoother from one line to the next, each time with other random shifts. That changes the given tables of Seebeck coefficients and conductivities by 2% or less, with a coefficient's size taken as at least 86 μV/K and at most 500. Any that it changes by over 5%, or doesn't give, is null, as is an axis's coefficient wherever its conductivity is. So is any mass or power factor that rests on one, or itself changes by over 10%, or whose best doping isn't settled. The values along an axis are null wherever it conducts under 2% as well as the best, since the fit's errors of a few meV can exceed the bands' own dispersion along it.", "The values without an axis are for grains of all orientations side by side. It can conduct under 5% as well along a as it does at best, so the coefficient there is of little use.", "The remaining notes are on the crystal's structure and ground state.", "Without spin–orbit coupling, a wide gap in r²SCAN of an oxide of Bi is typically within about 10% of the measured edge of absorption."]}, "run_times": {"this_property": ["r²SCAN+SOC single point with band energies, 9 runs (40 atoms, 30 k-points): from 27 s (bands at 4 k-points) to 77 s (bands at 45 k-points) on 16 vCPUs (AMD EPYC), summing to 8.8 min.", "Gaussian-process model of a hybrid's correction to the bands, 3 runs: 2 to 3 s each on 4 vCPUs (AMD EPYC), summing to 7 s.", "HSE06+SOC single point with band energies, 5 runs (40 atoms, 18 k-points, bands at 6 k-points, light settings): 2.3 to 2.5 min each on 32 vCPUs (AMD EPYC), summing to 12 min.", "r²SCAN+SOC single point with band energies, 15 runs (40 atoms, 30 k-points): from 85 s (bands at 66 k-points) to 5.7 min (bands at 65 k-points) on 16 vCPUs (Intel Xeon), summing to 50 min.", "BoltzTraP2, band interpolation and Boltzmann transport, 3 runs (40 atoms, 28 bands): from 30 s (675 irreducible k-points) to 1.7 min (1,215 irreducible k-points) on 4 vCPUs (AMD EPYC), summing to 3.5 min.", "Together these used 22 vCPU-hours."]}}